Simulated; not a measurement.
{"formula": "MgZn7Se8", "space_group": "F-43m", "property": "a dopant's or impurity's charge states, levels and formation energy", "of": {"defect": "interstitial Ti"}, "series": ["Guests between the atoms in MgZn7Se8 (F-43m)", "Ti between the atoms in different crystals"], "results": {"r²SCAN": {"method": {"name": "r²SCAN supercell at one k-point, searched from several starting structures in PBEsol, corrected for its size, and set against HSE06's band edges, with the energies of the states that are stable or nearly so from a larger supercell of 128 atoms", "program": "VASP 6.6.1 for the supercells and the alignment of the band edges, and our DFT code for the host's permittivities, gap in HSE06 and competing phases, with our own scripts for the search, the relaxations and the size correction", "known_error": "As it's run here, against 10 measured levels of interstitials (all in Si or Ge), this method was 0.08 eV off on average, or 7% of the gap (18% at worst), where guessing mid-gap is 27% off. Any that it didn't find in the gap (2) count as at its edge. That passed our mark. The tests of the method as it's run here weren't blind: the calculation, and our rules for which values count, were refined after results on those cases had been seen, though nothing was fitted to them. Formation energies were checked only for 8 interstitial 3d metals in Si, and were 0.43 eV (16%) from measured ones on average, and mostly too low.", "formation_energies": "They are VASP's, all lowered by 0.05 eV, which is our DFT code's difference from it on single points at a charge of +2, each with its own elements. That is because VASP's PAW files here are lighter."}, "values": {"host_band_gap_in_HSE06_eV": 2.5, "stable_charges": [4, 3, 2, 1, 0], "further_charges_may_be_stable": true, "transition_levels": [{"charges": "+4/+3", "above_valence_band_eV": 0.24, "below_conduction_band_eV": 2.25}, {"charges": "+3/+2", "above_valence_band_eV": 0.36, "below_conduction_band_eV": 2.13}, {"charges": "+2/+1", "above_valence_band_eV": 1.49, "below_conduction_band_eV": 1.01}, {"charges": "+1/0", "above_valence_band_eV": null, "below_conduction_band_eV": null}], "formation_energy_with_fermi_level_at_valence_band_top_eV": {"+4": -1.24, "+3": -1.0, "+2": -0.64, "+1": 0.85, "0": null}, "formation_energy_with_fermi_level_in_mid_gap_eV": 1.86, "growth_for_these_energies": {"favours_the_defect": "most", "chemical_potentials_from_elements_at_0_K_eV": {"Ti": -0.95}, "in_equilibrium_with": ["the phases into which the crystal would decompose, in its place", "solid TiZn₁₆ from the Materials Project", "solid ZnSe from the Materials Project", "solid Ti₃Se₄ from the Materials Project"]}, "unpaired_electrons": {"+4": 0, "+3": 1, "+2": 2, "+1": 3}}, "bader_charges": {"method": "Bader's partition of r²SCAN's density in our DFT code, on VASP's structures and spins, in units of e. They are usually much smaller than formal charges.", "by_the_cell's_charge": {"+4": {"guest": 1.65, "nearest_neighbours": [{"element": "Se", "count": 4, "mean_charge": -0.82, "in_the_perfect_crystal": -0.84}]}, "+3": {"guest": 1.51, "nearest_neighbours": [{"element": "Se", "count": 4, "mean_charge": -0.89, "in_the_perfect_crystal": -0.84}]}, "+2": {"guest": 1.35, "nearest_neighbours": [{"element": "Zn", "count": 4, "mean_charge": 0.78, "in_the_perfect_crystal": 0.84}, {"element": "Se", "count": 6, "mean_charge": -0.98, "in_the_perfect_crystal": -0.94}]}, "+1": {"guest": 1.09, "nearest_neighbours": [{"element": "Zn", "count": 4, "mean_charge": 0.74, "in_the_perfect_crystal": 0.84}, {"element": "Se", "count": 6, "mean_charge": -0.99, "in_the_perfect_crystal": -0.94}]}}}, "second_code": {"method": "Our DFT code repeated the stable states in r²SCAN as single points on VASP's structures and spins, with its own PAW files and its own energies of the elements. It then searched each for a lower electronic state, with the spin free and the atoms held. The structures, the band edges, any change in a larger supercell and any hydrogen-like estimate are taken from the first calculation, so those aren't checked.", "levels_above_valence_band": {"(+4/+3)": {"VASP_eV": 0.24, "dft_eV": 0.23, "difference_as_percent_of_the_gap": -0.5}, "(+3/+2)": {"VASP_eV": 0.36, "dft_eV": 0.38, "difference_as_percent_of_the_gap": 0.8}, "(+2/+1)": {"VASP_eV": 1.49, "dft_eV": 1.51, "difference_as_percent_of_the_gap": 0.8}}, "formation_energy_from_the_elements_in_mid_gap": {"VASP_eV": 0.96, "dft_eV": 0.91, "difference_as_percent": -5.2}, "search_by_charge": {"+4": "It found no state more than 0.05 eV lower.", "+3": "It found no state more than 0.05 eV lower.", "+2": "It found no state more than 0.05 eV lower.", "+1": "It found no state more than 0.05 eV lower."}}, "g0w0": {"method": "Our DFT code ran G₀W₀ from r²SCAN, without spin–orbit coupling, on the host's own cell, with a k-mesh of 2×2×2, and on the defect's closed shells, with the supercell's 64 sites and one k-point. A closed shell's quasiparticle gives the level with the atoms held, and our own code corrects that for the cell's size, taking its charge as a point. VASP's energy of the relaxation that follows is added where an electron leaves, and subtracted where one arrives. A level that takes several electrons at once is the mean of its steps. These levels weren't converged in the cell's size or checked against measurements, and a d or f level can depend strongly on the functional from which G₀W₀ starts.", "host's_gap_eV": 2.88, "levels": {"(+4/+3)": {"r²SCAN's_level_as_percent_of_HSE06's_gap": 10, "G₀W₀'s_level_above_its_valence_band_eV": 0.49, "as_percent_of_its_gap": 17, "steps": [{"from_charge": 4, "to_charge": 3, "G₀W₀'s_level_with_the_atoms_held_eV": 0.86, "r²SCAN's_relaxation_energy_eV": 0.31, "change_in_a_larger_supercell_eV": -0.06}]}}}}, "HSE06": {"method": {"name": "HSE06 supercell at one k-point, with the atoms relaxed from where r²SCAN left them after a search in PBEsol, and corrected for its size, with r²SCAN's changes of energy in a larger supercell of 128 atoms", "program": "Our DFT code, after the semilocal runs in VASP 6.6.1, with our own scripts for the search, the relaxations and the size correction", "known_error": "As it's run here, against 9 measured levels of interstitials (all in Si or Ge), this method was 0.13 eV off on average, or 12% of the gap (28% at worst), where guessing mid-gap is 26% off. Any that it didn't find in the gap (2) count as at its edge. That missed our pass mark, since it lacked over a fifth of the levels. It gave no value for 1 more. The tests of the method as it's run here weren't blind: the calculation, and our rules for which values count, were refined after results on those cases had been seen, though nothing was fitted to them."}, "values": {"host_band_gap_eV": 2.5, "stable_charges": [3, 2, 1, 0], "further_charges_may_be_stable": true, "transition_levels": [{"charges": "+3/+2", "above_valence_band_eV": 0.24, "below_conduction_band_eV": 2.26}, {"charges": "+2/+1", "above_valence_band_eV": 1.66, "below_conduction_band_eV": 0.84}, {"charges": "+1/0", "above_valence_band_eV": null, "below_conduction_band_eV": null}], "capture_of_a_carrier": {"charge_before": 1, "captures": "hole", "zero_phonon_line_eV": 1.66, "relaxation_energy_eV": 0.26, "mean_phonon_energy_meV": 27, "huang_rhys_factor": 9.7, "classical_barrier_to_nonradiative_capture_eV": 1.89, "emission_peak_if_radiative_eV": 1.4, "emission_width_at_300_K_eV": 0.28}}}, "DD-RSH-CAM": {"method": {"name": "DD-RSH-CAM supercell at one k-point, with the atoms relaxed from where r²SCAN left them after a search in PBEsol, and corrected for its size, with r²SCAN's changes of energy in a larger supercell of 128 atoms", "program": "Our DFT code, after the semilocal runs in VASP 6.6.1, with our own scripts for the search, the relaxations and the size correction", "known_error": "As it's run here, against 9 measured levels of interstitials (all in Si or Ge), this method was 0.23 eV off on average, or 20% of the gap (54% at worst), and mostly too high, where guessing mid-gap is 26% off. Any that it didn't find in the gap (2) count as at its edge. That missed our pass mark, since it lacked over a fifth of the levels. It gave no value for 1 more. The tests of the method as it's run here weren't blind: the calculation, and our rules for which values count, were refined after results on those cases had been seen, though nothing was fitted to them."}, "values": {"host_band_gap_eV": 3.2, "stable_charges": [3, 2, 1, 0], "further_charges_may_be_stable": true, "transition_levels": [{"charges": "+3/+2", "above_valence_band_eV": 0.29, "below_conduction_band_eV": 2.91}, {"charges": "+2/+1", "above_valence_band_eV": 2.22, "below_conduction_band_eV": 0.98}, {"charges": "+1/0", "above_valence_band_eV": null, "below_conduction_band_eV": null}], "capture_of_a_carrier": {"charge_before": 1, "captures": "hole", "zero_phonon_line_eV": 2.22, "relaxation_energy_eV": 0.28, "mean_phonon_energy_meV": 27, "huang_rhys_factor": 10.5, "classical_barrier_to_nonradiative_capture_eV": 3.34, "emission_peak_if_radiative_eV": 1.94, "emission_width_at_300_K_eV": 0.3}}}}, "formation_energy_from_the_elements_in_mid_gap": {"about": "The guest comes from its element at 0 K, and any atom that it replaces returns to its own, so no compound limits their chemical potentials. The Fermi level is in the middle of HSE06's gap, and each method has its own lowest charge there. The elements have r²SCAN's structures and magnetic orders in each method, but for weak moments and moves worth under 0.05 eV, and any change that r²SCAN found in a larger supercell is added in each. Unless it's noted otherwise, the r²SCAN and rev-vdW-DF2 values are VASP's, shifted by our DFT code's difference from it on single points in r²SCAN. The HSE06 value comes from the same code and supercells as its levels, with no dispersion forces. The rev-vdW-DF2 value comes from single points in VASP on r²SCAN's structures and spins, at each charge within 0.5 eV of the lowest in r²SCAN. HSE06's and rev-vdW-DF2's formation energies haven't been checked against measurements. HSE06's value rests on elemental Ti, and a hybrid is poorly suited to a metal with partly filled d bands.", "r²SCAN": {"program": "VASP, shifted towards our DFT code", "charge": 2, "energy_eV": 0.91}, "HSE06": {"program": "our DFT code", "charge": 2, "energy_eV": 0.53, "by_charge_with_fermi_level_at_valence_band_top_eV": {"+3": -2.21, "+2": -1.97, "+1": -0.31}}, "rev-vdW-DF2": {"program": "VASP, shifted towards our DFT code", "charge": 2, "energy_eV": 1.31}, "agreement": {"on_the_sign": "they agree", "spread_eV": 0.78, "spread_as_percent_of_the_mean_size": 85}}, "explaining_quantities": {"about": "These are for the first supercell, and the charges that came out stable, except those whose energy is only an estimate. Each functional relaxes from the last one's structure, and stops once it's predicted to gain under 8 meV more (16 in r²SCAN, after its first step), so distances may be a few hundredths of an Å off its own minimum, or still the last one's. One k-point can split bonds that should be equal, by as much as 6% for a soft centre in a narrow gap, and so a splitting of that size doesn't show a real distortion. A guest's move off its site may be false too. Orbitals are Kohn–Sham ones at the supercell's one k-point, which misses the band edges, and count from that functional's own valence-band top with no correction for the cell's charge, so they aren't transition levels. The nearest atoms needn't all be bonded.", "host_band_edges_on_r²SCAN's_structure_with_the_mean_potentials_aligned": {"r²SCAN": {"valence_band_top_eV": 0.0, "conduction_band_bottom_eV": 1.95}, "HSE06": {"valence_band_top_eV": -0.34, "conduction_band_bottom_eV": 2.16}}, "host_static_permittivity_in_r²SCAN_principal_values": [9.2, 9.2, 9.2], "r²SCAN": {"moments_and_shares": "within VASP's atomic spheres", "by_charge": {"+4": {"nearest_atoms_Å": {"Se": [2.4, 2.39, 2.4, 2.4]}, "largest_move_of_a_host_atom_Å": 0.45, "the_cell's_moment_μB": 0, "highest_filled_orbital": {"eV": -0.33, "percent_on_the_guest": 2}, "lowest_empty_orbital": {"eV": 1.22, "percent_on_the_guest": 82}}, "+3": {"nearest_atoms_Å": {"Se": [2.47, 2.47, 2.47, 2.48], "Zn": [3.04, 3.04, 3.04, 3.05, 3.07, 3.08]}, "largest_move_of_a_host_atom_Å": 0.33, "the_cell's_moment_μB": 1, "moment_on_the_guest_μB": 0.88, "highest_filled_orbital": {"eV": 0.84, "percent_on_the_guest": 78}, "lowest_empty_orbital": {"eV": 1.34, "percent_on_the_guest": 82}}, "+2": {"nearest_atoms_Å": {"Zn": [2.72, 2.73, 2.75, 2.77], "Se": [2.72, 2.76, 2.77, 2.82, 2.84, 2.85]}, "largest_move_of_a_host_atom_Å": 0.31, "the_cell's_moment_μB": 2, "moment_on_the_guest_μB": 1.54, "highest_filled_orbital": {"eV": 0.76, "percent_on_the_guest": 79}, "lowest_empty_orbital": {"eV": 1.61, "percent_on_the_guest": 82}}, "+1": {"nearest_atoms_Å": {"Zn": [2.67, 2.69, 2.69, 2.7], "Se": [2.82, 2.82, 2.82, 2.87, 2.87, 2.88]}, "largest_move_of_a_host_atom_Å": 0.22, "the_cell's_moment_μB": 3, "moment_on_the_guest_μB": 1.96, "highest_filled_orbital": {"eV": 1.7, "percent_on_the_guest": 78}, "lowest_empty_orbital": {"eV": 2.68, "percent_on_the_guest": 2}}}}, "HSE06": {"moments_and_shares": "Hirshfeld's and Voronoi's, in our DFT code", "by_charge": {"+3": {"nearest_atoms_Å": {"Se": [2.46, 2.46, 2.46, 2.47], "Zn": [3.05, 3.05, 3.05, 3.06, 3.07]}, "largest_move_of_a_host_atom_Å": 0.32, "the_cell's_moment_μB": 1, "moment_on_the_guest_μB": 0.87, "highest_filled_orbital": {"eV": 0.19, "percent_on_the_guest": 55}, "lowest_empty_orbital": {"eV": 2.28, "percent_on_the_guest": 68}}, "+2": {"nearest_atoms_Å": {"Se": [2.72, 2.74, 2.77, 2.79, 2.82, 2.82], "Zn": [2.75, 2.75, 2.75, 2.8]}, "largest_move_of_a_host_atom_Å": 0.33, "the_cell's_moment_μB": 2, "moment_on_the_guest_μB": 1.61, "highest_filled_orbital": {"eV": 0.39, "percent_on_the_guest": 65}, "lowest_empty_orbital": {"eV": 2.71, "percent_on_the_guest": 62}}, "+1": {"nearest_atoms_Å": {"Zn": [2.69, 2.7, 2.7, 2.7], "Se": [2.8, 2.8, 2.8, 2.84, 2.84, 2.85]}, "largest_move_of_a_host_atom_Å": 0.23, "the_cell's_moment_μB": 3, "moment_on_the_guest_μB": 2.09, "highest_filled_orbital": {"eV": 1.67, "percent_on_the_guest": 66}, "lowest_empty_orbital": {"eV": 3.26, "percent_on_the_guest": 1}}}}, "DD-RSH-CAM": {"moments_and_shares": "Hirshfeld's and Voronoi's, in our DFT code", "by_charge": {"+3": {"nearest_atoms_Å": {"Se": [2.45, 2.46, 2.46, 2.47], "Zn": [3.07]}, "largest_move_of_a_host_atom_Å": 0.29, "the_cell's_moment_μB": 1, "moment_on_the_guest_μB": 0.89, "highest_filled_orbital": {"eV": -0.3, "percent_on_the_guest": 9}, "lowest_empty_orbital": {"eV": 2.95, "percent_on_the_guest": 64}}, "+2": {"nearest_atoms_Å": {"Se": [2.73, 2.74, 2.76, 2.78, 2.81, 2.81], "Zn": [2.76, 2.77, 2.77, 2.81]}, "largest_move_of_a_host_atom_Å": 0.34, "the_cell's_moment_μB": 2, "moment_on_the_guest_μB": 1.66, "highest_filled_orbital": {"eV": -0.03, "percent_on_the_guest": 50}, "lowest_empty_orbital": {"eV": 3.65, "percent_on_the_guest": 51}}, "+1": {"nearest_atoms_Å": {"Zn": [2.7, 2.71, 2.71, 2.71], "Se": [2.79, 2.79, 2.8, 2.83, 2.83, 2.83]}, "largest_move_of_a_host_atom_Å": 0.24, "the_cell's_moment_μB": 3, "moment_on_the_guest_μB": 2.15, "highest_filled_orbital": {"eV": 1.64, "percent_on_the_guest": 67}, "lowest_empty_orbital": {"eV": 3.95, "percent_on_the_guest": 1}}}}}, "structure": {"host": {"relaxed_in": "r²SCAN", "relaxed_by": "our DFT code", "cell": {"a": 11.404}, "sites": [["Mg", "4a", 0, 0, 0], ["Zn", "4b", 0.5, 0.5, 0.5], ["Zn", "24g", 0.0001, 0.25, 0.25], ["Se", "16e", 0.128, 0.128, 0.128], ["Se", "16e", 0.6251, 0.6251, 0.6251]], "starting_structure": "an ordered model of a disordered alloy, made by putting other elements into a structure from the Materials Project or the Crystallography Open Database and relaxing it with the learned potential PET-OMat"}, "defect_in_r²SCAN": {"supercell_vectors_Å": [[0.0, 11.404, 0.0], [-11.404, 0.0, 0.0], [0.0, 0.0, 11.404]], "the_16_nearest_atoms_from_the_guest_by_charge_Å": {"+4": [["Se", -1.38, 1.38, 1.38], ["Se", 1.38, 1.39, -1.38], ["Se", -1.39, -1.38, -1.38], ["Se", 1.38, -1.38, 1.39], ["Zn", 3.08, 0.0, 0.01], ["Zn", -0.01, 0.0, -3.09], ["Zn", -0.01, -3.09, 0.01], ["Zn", -0.02, 3.1, 0.02], ["Zn", -3.11, 0.0, 0.01], ["Zn", -0.01, 0.0, 3.11], ["Se", 1.42, -4.32, -1.42], ["Se", 4.33, -1.41, -1.42], ["Se", 1.42, -1.41, -4.33], ["Se", -4.33, 1.43, -1.42], ["Se", 1.42, 1.43, 4.33], ["Se", 4.34, 1.42, 1.41]], "+3": [["Se", -1.41, -1.41, -1.45], ["Se", 1.43, -1.41, 1.44], ["Se", -1.41, 1.43, 1.44], ["Se", 1.43, 1.43, -1.44], ["Zn", -3.04, 0.0, 0.01], ["Zn", 0.0, 3.04, 0.01], ["Zn", 0.0, -3.04, 0.01], ["Zn", 3.05, 0.01, 0.01], ["Zn", 0.0, 0.01, -3.07], ["Zn", 0.0, 0.0, 3.08], ["Se", 1.42, -4.32, -1.41], ["Se", -4.32, 1.43, -1.41], ["Se", 4.34, -1.4, -1.41], ["Se", -1.42, -4.33, 1.42], ["Se", -4.33, -1.4, 1.43], ["Se", 1.42, -1.41, -4.34]], "+2": [["Zn", -1.56, -1.61, 1.54], ["Se", -0.01, 2.72, 0.02], ["Zn", 1.57, -1.58, -1.58], ["Zn", -1.59, 1.54, -1.65], ["Se", -0.01, 0.04, 2.76], ["Zn", 1.64, 1.55, 1.6], ["Se", -2.77, 0.04, 0.01], ["Se", 2.82, 0.0, 0.0], ["Se", 0.02, -2.84, -0.01], ["Se", 0.02, 0.0, -2.85], ["Zn", -1.44, 4.25, 1.44], ["Mg", 1.45, 4.26, -1.45], ["Mg", 1.45, -1.44, 4.26], ["Mg", -4.27, -1.44, -1.46], ["Zn", -1.44, 1.45, 4.28], ["Zn", -4.29, 1.44, 1.45]], "+1": [["Zn", -1.53, -1.56, 1.53], ["Zn", -1.54, 1.54, -1.57], ["Zn", 1.58, 1.55, 1.54], ["Zn", 1.57, -1.55, -1.56], ["Se", -2.81, 0.05, 0.02], ["Se", -0.02, 0.04, 2.82], ["Se", -0.02, 2.82, 0.03], ["Se", 0.03, -2.87, -0.02], ["Se", 0.01, -0.01, -2.87], ["Se", 2.88, 0.0, -0.01], ["Mg", -4.26, -1.43, -1.45], ["Mg", 1.46, -1.42, 4.27], ["Zn", -1.43, 4.28, 1.44], ["Zn", -1.43, 1.45, 4.28], ["Zn", 1.44, 1.45, -4.28], ["Mg", 1.45, 4.28, -1.44]]}}}, "notes": {"on all the methods": ["Charges from +4 to −2 were calculated, in a supercell of 64 atoms whose images lie 11.4 Å apart. There, at one mean-value k-point, away from Γ, VASP relaxed 172 defect structures with PBEsol, and then, with r²SCAN, the best at each charge that the defect held. A relaxation stops, often at its first step in the second functional, once it is predicted to gain under 4 meV more in the first or 8 meV in the second (16 after its first step), and that gain is counted. One that runs out of steps may have up to 50 meV left. The size correction (after Kumagai and Oba) uses a static permittivity of 9.2. Of the structures in PBEsol, 96 began from random places, at charges of +4, +3, +2 and +1. An earlier best structure at each such charge was also relaxed further in PBEsol, towards a tolerance of 0.2 meV. Where PBEsol left other forms near the best there, the lowest few were relaxed in r²SCAN too. Last, twelve in PBEsol began from the best structure of a nearby charge. That stage found no clearly lower state that is counted. Since the first supercell's size can decide between close structures, two more of them, at charges of +4 and +3, were relaxed in r²SCAN in a larger one too. No clearly lower state came of that.", "Only its likeliest places and some random ones were calculated, so a lower one may have been missed.", "A guest that takes a host atom's site, and leaves that atom between the others, can count as this defect too, but the search often misses such forms. The values aren't compared with those of the two as separate defects, which may cost less.", "Only the nearest neighbours are listed, so longer bonds may be left out.", "Every value leaves out spin–orbit coupling, which in r²SCAN narrows the host's gap by 0.12 eV (6%).", "The host was relaxed with its symmetry kept. On a coarser k-mesh that both codes took, VASP's gap with the supercell's PAW files differs from our DFT code's in HSE06 by −0.019 eV (−0.7%), and in DD-RSH-CAM by −0.023 eV (−0.7%).", "DD-RSH-CAM's share of exact exchange comes from the electronic permittivity in r²SCAN, and wasn't made self-consistent.", "The search can still miss a lower structure. In 91 settled defects of a random sample, twelve further random starting structures at each charge that they held lowered the least energy at some Fermi level by over 0.1 eV in 11, in r²SCAN's first supercell. The median of those falls was 0.4 eV (17% of the gap), and the largest 1.9 eV. Counting unstable charges too, 27 of 424 states fell by over 0.1 eV. This record's search had one more round than was tested there, and how often that still misses a structure wasn't measured.", "To scale any error here, 0.1 eV is 4% of this crystal's gap in HSE06. The tests and other runs of ours that the methods' notes cite mostly used earlier builds of the programs."], "on r²SCAN": ["Aligned by the mean electrostatic potential, HSE06's valence-band top lies 0.34 eV below r²SCAN's, and its conduction-band bottom 0.20 eV above r²SCAN's, whose gap is 1.95 eV with the supercell's settings. Unless it is said below, a deep level stays put while those edges move, so its depth changes by that edge's shift.", "With r²SCAN, VASP also relaxed the states that are stable or nearly so in a larger supercell, of 128 atoms whose images lie 16.1 Å apart, and corrected them likewise. That changed their energies by +0.11 eV at +4, +0.06 eV at +3, +0.07 eV at +2 and +0.03 eV at +1. The results include those changes, while the structures and the relaxation that follows a capture are the first cell's. Any other charge takes the change of the nearest one that was repeated. Counting from the valence-band top, the first cell alone gave (+4/+3) at 0.30 eV; (+3/+2) at 0.35 eV; (+2/+1) at 1.53 eV; (+1/0) not settled.", "The level (+1/0) isn't given: a further electron may well be held like the one before it, but this method can't show how deeply. It isn't known whether the defect can turn negative.", "At a charge of +4, it has 4 Se at 2.40 Å. At a charge of +3, with one unpaired electron and 96% of the atoms' spin on one Ti, it has 4 Se at 2.47 Å. At a charge of +2, with two unpaired electrons and 91% of the atoms' spin on one Ti, it has 4 Zn at 2.72 to 2.77 Å and 6 Se at 2.72 to 2.85 Å. At a charge of +1, with three unpaired electrons and 84% of the atoms' spin on one Ti, it has 4 Zn at 2.67 to 2.70 Å and 6 Se at 2.82 to 2.88 Å.", "These energies put the crystal 8 meV per atom above its competing phases of other formulas, which is within the functional's error, so it is taken as level with them, which narrows the chemical potentials' range or fixes them. From its element at 0 K, whatever else that would form, it costs 0.95 eV less.", "Of that relaxation, 0.10 eV is the correction for the cell's size, mostly for the ions' polarisation beyond it. The motion and its forces are only those within the cell. By the forces that set off that motion, the phonons' mean energy is 24 meV, and so the Huang–Rhys factor is 12. That makes the band 0.20 eV wide at half its height in the cold, and 0.30 eV at 300 K. The two states' parabolas cross 1.2 eV up, which is the classical barrier to capture without light. Any error in HSE06's gap passes into these energies. Stiff modes rule the phonons' mean energy, so the Huang–Rhys factor is a lower bound. This isn't the light of a transition within Ti's own d or f shells, which wasn't calculated. In our tests of an earlier version of this method in GaN, emission peaks were 0.15 to 0.9 eV too low, or 4 to 26% of its gap.", "Where Ti has a partly filled d or f shell, its levels are less sure, since r²SCAN misplaces such a shell. That near the valence-band top, and at so high a charge, (+4/+3) may not lie in the gap at all, given the error of the correction for the cell's size.", "These further numbers aren't settled. By r²SCAN's own states, at +4, +3, +2, +1, 0, −1 and −2, (+1/0) lies 0.94 eV inside the conduction band.", "These numbers aren't settled, and are only for information. With the Fermi level at the valence-band top, the formation energy came out at 3.32 eV or less at a charge of 0. A bound isn't a run's energy, but that of the next charge with a weakly bound carrier added.", "With the Fermi level at the valence-band top, the formation energy is 7.24 eV at a charge of −1 and 10.43 eV at −2. By these runs those charges are never stable, and in a larger cell the defect may not keep them.", "With the Fermi level less than 0.33 eV above the valence-band top its energy is below zero, so it would form until it had pushed the Fermi level back.", "The size correction reaches 3.0 eV in the first supercell, so the energy at a charge of +4 and +3 is less sure. The level (+4/+3) lies inside r²SCAN's own valence band, and would leave the gap if it moved with that edge to HSE06's. The charge +3 is stable by only 0.06 eV, which is within this method's error, so it may not be stable at all. HSE06 often makes so wide a gap too narrow, by a few tenths of an eV or, in the widest, by over 2 eV, so levels may lie further from one edge or both than is given, and one just inside the true gap may be missed. The edges' error also passes into the formation energies of charged states, and of those with a shallow or localised carrier.", "The chemical potentials rest on energies at 0 K in r²SCAN, by our DFT code, of the elements, the host and any competing phases, each relaxed within its symmetry and searched for lower magnetic states in small cells. Those phases were picked from lists of known and predicted crystals by earlier calculations and learned potentials' estimates, so one may have been missed. Unmeasured cells that seem to be only the host with a little of the guest weren't counted."], "on HSE06": ["Our DFT code then relaxed the perfect cell and eight of the defect's structures in HSE06, on the same lattice. The perfect cell's atoms hardly moved. The valence-band top and the gap of 2.50 eV are HSE06's by our DFT code for the crystal's own cell, whose atoms were relaxed likewise, but on a k-mesh and with its symmetry kept. That hardly changed the gap.", "At each structure's end our DFT code searched for a lower electronic state, with the net spin free. The atoms were held in that search, so it can miss a state that is lower only once they have moved. For the states that count it found none more than 0.03 eV lower.", "With r²SCAN, VASP also relaxed the states that are stable or nearly so in a larger supercell, of 128 atoms whose images lie 16.1 Å apart, and corrected them likewise. That changed their energies by +0.11 eV at +4, +0.06 eV at +3, +0.07 eV at +2 and +0.03 eV at +1. HSE06 wasn't run in that cell, and its energies at those charges are given the same changes. Any other charge takes the change of the nearest one that was repeated.", "As the Fermi level rises through the gap, the defect's charge goes from +3 to +2, then +1, then 0. (+3/+2) lies 0.24 eV above the valence-band top and 2.26 eV below the conduction-band bottom. (+2/+1) lies 1.66 eV above the valence-band top and 0.84 eV below the conduction-band bottom. (+1/0) isn't settled: at a charge of 0, a further electron may well be held like the one before it, but this method can't show by how much. It isn't known whether the defect can turn negative.", "At a charge of +3, with one unpaired electron and 85% of the atoms' spin on one Ti, it has 4 Se at 2.46 Å. At a charge of +2, with two unpaired electrons and 81% of the atoms' spin on one Ti, it has 6 Se at 2.72 to 2.82 Å and 4 Zn at 2.75 to 2.80 Å. At a charge of +1, with three unpaired electrons and 69% of the atoms' spin on one Ti, it has 4 Zn at 2.70 Å and 6 Se at 2.80 to 2.85 Å.", "The defect's own relaxation in HSE06 gained 0.02 eV at +4, 0.02 eV at +3, 0.02 eV at +2, 0.02 eV at +1, 0.02 eV at 0, 0.15 eV at −1 and 0.02 eV at −2.", "At a charge of +1 the defect can capture a hole from the valence-band top, which frees 1.66 eV. The atoms then move, by 1.9 amu^½ Å in mass-weighted distance, and give 0.26 eV to phonons, so the emission peaks at 1.40 eV. Of that relaxation, 0.10 eV is the correction for the cell's size, mostly for the ions' polarisation beyond it. The motion and its forces are only those within the cell. By the forces that set off that motion, the phonons' mean energy is 27 meV, and so the Huang–Rhys factor is 9.7. That makes the band 0.20 eV wide at half its height in the cold, and 0.28 eV at 300 K. The two states' parabolas cross 1.9 eV up, which is the classical barrier to capture without light. Any error in HSE06's gap passes into these energies. Stiff modes rule the phonons' mean energy, so the Huang–Rhys factor is a lower bound. This isn't the light of a transition within Ti's own d or f shells, which wasn't calculated. This hybrid's light, as it's calculated here, wasn't checked against measurement.", "Where Ti has a partly filled d or f shell, its levels are less sure, since its starting structures and spins come from semilocal functionals, and a hybrid too can misplace such a shell. That near the valence-band top, and at so high a charge, (+3/+2) may not lie in the gap at all, given the error of the correction for the cell's size.", "These further numbers aren't settled. By HSE06's own states, at +4, +3, +2, +1, 0, −1 and −2, (+1/0) lies 1.08 eV inside the conduction band.", "HSE06 often makes so wide a gap too narrow, by a few tenths of an eV or, in the widest, by over 2 eV, so levels may lie further from one edge or both than is given, and one just inside the true gap may be missed."], "on DD-RSH-CAM": ["Our DFT code then relaxed the perfect cell and nine of the defect's structures in DD-RSH-CAM, on the same lattice. The perfect cell's atoms moved by up to 0.01 Å, which gained 0.02 eV, and the defect's structures were given the same moves beforehand. The valence-band top and the gap of 3.20 eV are DD-RSH-CAM's by our DFT code for the crystal's own cell, whose atoms were relaxed likewise, but on a k-mesh and with its symmetry kept. That hardly changed the gap. DD-RSH-CAM's share of exact exchange falls from 100% at short range to 16% at long range, which is the inverse of the crystal's electronic permittivity, and is half way between at 0.4 Å.", "At each structure's end our DFT code searched for a lower electronic state, with the net spin free. The atoms were held in that search, so it can miss a state that is lower only once they have moved. At a charge of 0 the state that counts is that search's, with two unpaired electrons, and lies 0.64 eV below the state with no net spin from which the search began, which is part of its gain on relaxing.", "With r²SCAN, VASP also relaxed the states that are stable or nearly so in a larger supercell, of 128 atoms whose images lie 16.1 Å apart, and corrected them likewise. That changed their energies by +0.11 eV at +4, +0.06 eV at +3, +0.07 eV at +2 and +0.03 eV at +1. DD-RSH-CAM wasn't run in that cell, and its energies at those charges are given the same changes. Any other charge takes the change of the nearest one that was repeated.", "As the Fermi level rises through the gap, the defect's charge goes from +3 to +2, then +1, then 0. (+3/+2) lies 0.29 eV above the valence-band top and 2.91 eV below the conduction-band bottom. (+2/+1) lies 2.22 eV above the valence-band top and 0.98 eV below the conduction-band bottom. (+1/0) isn't settled: at a charge of 0, a further electron may well be held like the one before it, but this method can't show by how much. It isn't known whether the defect can turn negative.", "That puts (+4/+3) 2.25 eV, (+3/+2) 2.13 eV and (+2/+1) 1.01 eV below HSE06's conduction-band bottom.", "At a charge of +3, with one unpaired electron and 87% of the atoms' spin on one Ti, it has 4 Se at 2.46 Å. At a charge of +2, with two unpaired electrons and 83% of the atoms' spin on one Ti, it has 6 Se at 2.73 to 2.81 Å and 4 Zn at 2.76 to 2.81 Å. At a charge of +1, with three unpaired electrons and 72% of the atoms' spin on one Ti, it has 4 Zn at 2.70 Å and 6 Se at 2.79 to 2.83 Å.", "The defect's own relaxation in DD-RSH-CAM gained 0.04 eV at +4, 0.04 eV at +3, 0.04 eV at +2, 0.04 eV at +1, 0.66 eV at 0, 0.17 eV at −1 and 0.04 eV at −2.", "At a charge of +1 the defect can capture a hole from the valence-band top, which frees 2.22 eV. The atoms then move, by 2.0 amu^½ Å in mass-weighted distance, and give 0.28 eV to phonons, so the emission peaks at 1.94 eV. Of that relaxation, 0.10 eV is the correction for the cell's size, mostly for the ions' polarisation beyond it. The motion and its forces are only those within the cell. By the forces that set off that motion, the phonons' mean energy is 27 meV, and so the Huang–Rhys factor is 10. That makes the band 0.20 eV wide at half its height in the cold, and 0.30 eV at 300 K. The two states' parabolas cross 3.3 eV up, which is the classical barrier to capture without light. Any error in DD-RSH-CAM's gap passes into these energies. Stiff modes rule the phonons' mean energy, so the Huang–Rhys factor is a lower bound. This isn't the light of a transition within Ti's own d or f shells, which wasn't calculated. This hybrid's light, as it's calculated here, wasn't checked against measurement.", "Where Ti has a partly filled d or f shell, its levels are less sure, since its starting structures and spins come from semilocal functionals, and a hybrid too can misplace such a shell. That near the valence-band top, and at so high a charge, (+3/+2) may not lie in the gap at all, given the error of the correction for the cell's size.", "These further numbers aren't settled. By DD-RSH-CAM's own states, at +4, +3, +2, +1, 0, −1 and −2, (+1/0) lies 0.85 eV inside the conduction band."]}, "run_times": ["HSE06 single point, with a search for lower states, in our DFT code, 2 runs (64 to 65 atoms): 278 to 1,330 s each on 8 vCPUs (AMD EPYC, Intel Xeon).", "HSE06 relaxation, with a search for lower states, in our DFT code, 9 runs (64 to 65 atoms): 144 to 2,847 s each on 8 vCPUs (Intel Xeon).", "HSE06 band edges of the host in our DFT code, 2 runs (16 atoms): 53 to 92 s each on 16 vCPUs (Intel Xeon).", "HSE06 relaxation of the host's own cell in our DFT code (16 atoms): 105 s on 8 vCPUs (Intel Xeon).", "DD-RSH-CAM single point, with a search for lower states, in our DFT code, 2 runs (64 to 65 atoms): 599 to 2,537 s each on 8 vCPUs (Intel Xeon).", "DD-RSH-CAM relaxation, with a search for lower states, in our DFT code, 11 runs (64 to 65 atoms): 591 to 10,744 s each on 8 vCPUs (Intel Xeon).", "DD-RSH-CAM band edges of the host in our DFT code, 2 runs (16 atoms): 64 to 142 s each on 16 vCPUs (AMD EPYC, Intel Xeon).", "DD-RSH-CAM relaxation of the host's own cell in our DFT code (16 atoms): 224 s on 8 vCPUs (Intel Xeon).", "HSE06 single point of a reference in our DFT code (2 atoms): 21 s on 8 vCPUs (AMD EPYC).", "r²SCAN single point, with a search for lower states, in our DFT code, 5 runs (64 to 65 atoms): 57 to 370 s each on 8 vCPUs (AMD EPYC, Intel Xeon).", "r²SCAN single point of a reference in our DFT code (2 atoms): 6 s on 8 vCPUs (AMD EPYC).", "G₀W₀ of the host in our DFT code (16 atoms): 23 s on 16 vCPUs (AMD EPYC).", "G₀W₀ of a doped supercell in our DFT code (65 atoms): 113 s on 16 vCPUs (Intel Xeon)."]}